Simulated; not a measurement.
{"material": "amorphous Si₇₇La₂₃ oxide", "nominal_atomic_percent": {"La": 7.97, "O": 65.34, "Si": 26.69}, "how_its_cells_were_made": "The learned potential PET-MAD-S 1.6 cooled 6 melts of about 100 atoms (starting temperature 3900 to 4200 K) at 86 to 92 K/ps, with its pressure corrected to DFT's, to 45% of their starting temperature, and then to 300 K in a few ps. VASP, in r²SCAN+rVV10 without spin, then relaxed each glass's atoms and volume at 0 K. Springs kept the hot anions from pairing. So fast a quench leaves more disorder than a real glass has, and the composition may really crystallise or unmix.", "cell": "Number 6 of 6. One cell's values scatter about the glass's.", "atoms_in_the_cell": {"La": 8, "O": 64, "Si": 26}, "structure": {"method": "A learned potential's quench, last relaxed in r²SCAN+rVV10 by our DFT code.", "cubic_cell_side_angstrom": 11.308, "positions_angstrom": {"La": [[10.97, 4.16, 7.52], [2.64, 4.12, 10.93], [5.85, 11.05, 1.21], [10.18, 11.18, 11.18], [3.2, 9.86, 3.7], [3.54, 9.14, 9.43], [1.24, 1.7, 2.29], [5.61, 6.76, 0.55]], "O": [[9.42, 5.6, 8.09], [5.48, 2.24, 1.86], [9.57, 9.23, 1.12], [4.17, 4.01, 5.69], [10.87, 10.67, 9.04], [3.09, 3.03, 2.87], [8.49, 7.04, 5.98], [0.9, 3.85, 1.3], [1.27, 0.22, 0.38], [2.52, 7.51, 7.6], [0.92, 9.49, 7.0], [7.39, 10.25, 8.16], [8.47, 0.7, 6.4], [4.91, 4.42, 0.34], [9.61, 9.71, 6.84], [1.27, 2.84, 9.15], [3.26, 9.32, 5.89], [1.58, 0.49, 4.47], [5.77, 10.01, 3.39], [10.22, 5.51, 1.58], [3.14, 1.98, 0.07], [2.29, 4.85, 7.23], [10.8, 8.09, 8.54], [10.28, 7.34, 4.12], [1.21, 8.21, 10.6], [10.73, 1.78, 5.43], [3.59, 5.86, 9.39], [7.15, 9.83, 5.68], [8.82, 3.26, 6.28], [7.1, 4.34, 1.76], [7.86, 3.13, 8.7], [8.56, 1.88, 3.94], [4.98, 1.85, 4.41], [5.71, 8.77, 9.64], [6.3, 4.12, 4.25], [2.53, 0.4, 9.29], [6.3, 2.73, 6.53], [8.18, 6.88, 0.51], [10.37, 0.81, 2.3], [1.52, 6.26, 0.94], [0.85, 5.65, 3.38], [3.28, 2.38, 7.61], [8.42, 10.68, 3.62], [8.76, 4.5, 10.8], [6.78, 8.9, 1.02], [11.26, 5.54, 5.85], [1.0, 5.98, 9.07], [3.74, 0.49, 2.51], [7.77, 8.21, 3.73], [7.92, 0.68, 1.46], [1.66, 2.93, 5.64], [7.08, 5.16, 7.14], [1.13, 0.95, 7.18], [3.82, 10.67, 11.15], [8.29, 9.1, 10.26], [10.39, 6.58, 10.62], [8.23, 5.7, 3.7], [1.94, 8.73, 2.04], [9.41, 1.93, 10.44], [3.56, 7.82, 0.17], [1.42, 7.62, 5.09], [6.86, 2.7, 11.02], [5.74, 6.3, 2.73], [7.52, 7.5, 8.32]], "Si": [[2.48, 6.04, 8.3], [8.28, 3.01, 10.27], [8.84, 0.7, 2.78], [1.99, 8.48, 6.34], [4.26, 1.98, 2.94], [7.21, 9.69, 4.06], [6.06, 3.43, 0.91], [2.91, 3.52, 6.51], [9.36, 5.78, 0.24], [0.99, 1.4, 5.63], [0.27, 6.51, 4.64], [8.29, 8.57, 0.53], [6.81, 5.18, 3.15], [2.04, 7.83, 0.75], [7.48, 3.59, 7.22], [10.86, 9.59, 7.89], [8.71, 7.08, 4.39], [8.19, 6.35, 7.4], [2.68, 0.51, 10.96], [0.51, 5.31, 1.86], [8.17, 10.45, 6.75], [5.46, 3.17, 5.21], [9.1, 1.85, 5.46], [7.22, 8.9, 9.06], [2.0, 1.64, 8.37], [0.17, 7.26, 9.72]]}}, "density": {"method": "The volume that VASP's r²SCAN+rVV10 gave after the learned potential's quench.", "known_error": "It was 4% from the measured density (root mean square) in 45 oxide glasses and dense films.", "g_per_cm3": 3.29}, "thermal_conductivity": {"method": "Calculated by the harmonic theory of Allen and Feldman, in r²SCAN+rVV10 without spin, by our plane-wave PAW DFT code. That relaxed the cell's atoms again at its volume, to 0.003 eV/Å, and found its force constants by perturbation theory, at 500 eV and Γ. They were interpolated to 4×4×4 wavevectors, with the long-ranged forces of the Born charges. A mode's diffusivity sums its couplings to the others by the heat flux, and we gave that sum's delta function a Gaussian's standard deviation of 1.4 meV, which is four spacings of the lower half of the modes. The modes have Bose–Einstein statistics, and the structure is frozen at every temperature. Anharmonicity, the long free paths of sound waves, any electrons' heat and a film's interfaces are left out.", "known_error": "It usually reads low, and it failed its check on films. For about 55 bulk oxide glasses at room temperature, it gave a median 0.8 of the measured value, and 0.65 to 1.1 for eight in ten. About a quarter of those were measured as diffusivities, which we multiplied by our own heat capacities. For 19 oxide and nitride films the median was 0.8 too, but that range was 0.5 to 1.6, and it predicted the changes between one laboratory's films no better than assuming none. In–Zn and In–Ga–Zn oxides read 0.45 to 0.75, and no oxide of Hf or Zr could be checked. Other temperatures are nearly unchecked, and the cold values can be much lower still, as Si₃N₄'s was at 100 K.", "cautions": ["Some of these results are doubtful; see the notes after them."], "at_300_k_w_per_m_k": 0.637, "along_x_y_and_z_at_300_k_w_per_m_k": [0.557, 0.621, 0.733], "by_temperature_w_per_m_k": {"100 K": 0.35, "150 K": 0.459, "200 K": 0.536, "250 K": 0.593, "300 K": 0.637, "400 K": 0.698, "500 K": 0.738, "600 K": 0.764}, "notes_on_the_results": {"cautions": ["In this cell, some interpolated modes away from Γ are imaginary, and are left out."]}}, "dielectric_response": {"method": "Perturbation theory in r²SCAN+rVV10 by our DFT code, on a shifted 2×2×2 mesh, with the ions' part from the harmonic modes at Γ. One soft mode can dominate that part in a cell.", "known_error": "These weren't themselves checked against measurements. In 356 oxide cells both constants were a median 2% above those of a method in VASP, whose static constant erred by about 25% against measured oxides. That one was 1.6 to 1.8 times too high for five of nine films with much La or Zr, and only 0.4 to 0.6 of the four highest measured constants, those of Nb₂O₅, SrTa₂O₆, LaLuO₃ and a bismuth borate.", "electronic_dielectric_constant": 2.61, "static_dielectric_constant": 8.4, "mean_born_charges_e": {"La": 3.85, "O": -1.81, "Si": 3.27}}, "run_times": ["r²SCAN+rVV10 relaxation, perturbation theory with a field and Allen–Feldman sums in our DFT code (98 atoms): 427 s on 16 vCPUs (AMD EPYC)."]}